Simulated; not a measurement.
{"formula": "NaGaGe2O6", "space_group": "C2/c", "property": "Seebeck coefficient against doping and temperature", "of": {"carriers": "electrons"}, "method": {"name": "Boltzmann equation at a constant relaxation time, on r²SCAN's bands with spin–orbit coupling", "program": "The DFT code and BoltzTraP2 26.3.1", "known_error": "In our only tests with gaps over 1 eV in r²SCAN, on three oxides and TiCoSb, whose gaps reach 2.2 eV, it fell short of all 14 measured coefficients, typically by a third."}, "notes": ["BoltzTraP2 interpolated the bands from 190 k-points that symmetry leaves distinct, and misses further points near the edges by about 1 meV.", "Each mass is that of one parabolic band with as many electrons and the same conductivity or Seebeck coefficient.", "The values without an axis are for grains of all orientations side by side. In so low a symmetry the axes are the conductivity's principal ones, which are found anew at each doping and temperature.", "While one sign of carrier conducts, the coefficient depends on how the relaxation time changes with energy, and not on its length. The second set of values has scattering in proportion to the density of states, which in doped crystals missed measurements by more, nearly always falling short, and sometimes had the wrong sign.", "The highest power factor is sought among the dopings of 10¹⁷ to 10²¹ per cm³ that give the coefficient the carriers' own sign, and leave the Fermi level within 0.5 eV of the gap.", "Doping only moves the Fermi level in the static crystal's bands, which is crude at 10²¹ per cm³. Phonon drag and polarons are left out, and whether the crystal can be so doped or so heated isn't calculated.", "The remaining notes are on the crystal's structure and ground state.", "The gap in r²SCAN is typically 20 to 30% too narrow, by our tests."], "caution": "Some of these results are doubtful; see the notes after them.", "values": {"net_doping_per_cm3": [1e+18, 1e+19, 1e+20, 1e+21], "seebeck_coefficient_microvolt_per_K": {"300 K": [-355, -170, -48, null], "600 K": [-445, -252, -92, null], "900 K": [-499, -304, -129, null]}, "seebeck_coefficient_with_scattering_by_density_of_states_microvolt_per_K": {"300 K": [-306, -130, -29, null], "600 K": [-396, -206, -59, null], "900 K": [-448, -254, -88, null]}, "seebeck_coefficient_by_axis_microvolt_per_K": {"best conducting": {"300 K": [-355, -170, -48, null], "600 K": [-446, -252, -92, null], "900 K": [-499, -304, -129, null]}, "second": {"300 K": [-355, -170, -48, null], "600 K": [-445, -252, -92, null], "900 K": [-499, -303, -129, null]}, "third": {"300 K": [-355, -170, -48, null], "600 K": [-445, -252, -92, null], "900 K": [-499, -304, -129, null]}}, "conductivity_over_relaxation_time_1e18_per_ohm_m_s": {"300 K": [0.081, 0.8, 7.5, null], "600 K": [0.079, 0.78, 7.4, null], "900 K": [0.076, 0.76, 7.2, null]}, "conductivity_over_relaxation_time_by_axis_1e18_per_ohm_m_s": {"best conducting": {"300 K": [0.086, 0.85, 7.9, null], "600 K": [0.083, 0.83, 7.8, null], "900 K": [0.081, 0.8, 7.6, null]}, "second": {"300 K": [0.079, 0.78, 7.3, null], "600 K": [0.077, 0.76, 7.2, null], "900 K": [0.074, 0.74, 7.0, null]}, "third": {"300 K": [0.078, 0.77, 7.2, null], "600 K": [0.076, 0.75, 7.1, null], "900 K": [0.073, 0.73, 7.0, null]}}, "fermi_level_above_the_conduction_band_bottom_eV": {"300 K": [-0.04, 0.04, 0.22, null], "600 K": [-0.14, -0.01, 0.21, null], "900 K": [-0.26, -0.07, 0.19, null]}, "conductivity_mass_in_electron_masses": {"300 K": [0.35, 0.35, 0.38, null], "600 K": [0.36, 0.36, 0.38, null], "900 K": [0.37, 0.37, 0.39, null]}, "seebeck_mass_in_electron_masses": {"300 K": [0.34, 0.34, 0.35, null], "600 K": [0.34, 0.35, 0.35, null], "900 K": [0.35, 0.35, 0.36, null]}, "highest_power_factor_over_relaxation_time_1e10_W_per_m_K2_s": {"300 K": 2.4, "600 K": 6.7, "900 K": 12}, "doping_at_that_power_factor_per_cm3": {"300 K": 2e+19, "600 K": 5e+19, "900 K": 9e+19}, "seebeck_coefficient_at_that_power_factor_microvolt_per_K": {"300 K": -130, "600 K": -135, "900 K": -134}, "gap_of_these_bands_eV": 3.66}, "structure": {"cell": {"a": 9.92, "b": 8.81, "c": 5.465, "beta": 107.34}, "sites": [["Na", "4e", 0, 0.1959, 0.25], ["Ga", "4e", 0, 0.593, 0.25], ["Ge", "8f", 0.2116, 0.0962, 0.7734], ["O", "8f", 0.1034, 0.4188, 0.1269], ["O", "8f", 0.1374, 0.0132, 0.9946], ["O", "8f", 0.142, 0.2749, 0.692]], "relaxed_in": "r²SCAN", "starting_structure": "a measured one from the Crystallography Open Database"}, "ground_state": {"method": "r²SCAN", "program": "dft", "energy_above_hull_meV_per_atom": 0, "magnetic_order": "none"}, "notes_on_the_results": {"notes": ["The bands have a gap of 3.66 eV, against a gap of 3.66 eV without spin–orbit coupling.", "Within 0.3 eV of their bottom, the conduction bands have minima at Γ (one valley).", "A null Seebeck coefficient at one doping is where the Fermi level would lie over 0.5 eV beyond the gap, which wasn't calculated."]}, "run_times": {"this_property": ["r²SCAN+SOC single point with band energies, 3 runs (20 atoms, 45 k-points): from 25 s (bands at 46 k-points) to 51 s (bands at 133 k-points) on 16 vCPUs (AMD EPYC), summing to 1.8 min.", "BoltzTraP2, band interpolation and Boltzmann transport (20 atoms, 14 bands, 190 irreducible k-points): 7 s on 4 vCPUs (Intel Xeon).", "BoltzTraP2, band interpolation and search for valleys (20 atoms, 14 bands, 190 irreducible k-points): 2 s on 4 vCPUs (Intel Xeon).", "Together these used 29 vCPU-minutes."]}}